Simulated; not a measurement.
{"formula": "HfAl3", "space_group": "I4/mmm", "property": "surface energy and work function", "of": {"face": "(1 1 4)", "termination": "HfAl3, with HfAl3 at 2.35 Å beneath it as cut"}, "method": {"name": "r²SCAN on a slab", "program": "our DFT code", "known_error": "In our r²SCAN tests, work functions were 0.2 eV too low on average and up to 0.7 (37 faces of 16 crystals), and five elements' mean surface energies within 21% of measurement; compounds' are untested."}, "notes": ["The surface stress is rough: in our test on one face of a metal, it went from 0.8 to 1.9 N/m with the mesh and the thickness.", "The cut breaks 20.9 Al–Al (2.81 to 2.92 Å) and 20.9 Hf–Al (2.81 to 2.99 Å) bonds per nm², for the two new faces together.", "The slab is bare and stoichiometric. A learned potential (PET-OMat) chose its cut and starting positions, from which r²SCAN relaxed it. A reconstruction may have been missed, and no other thickness was tried.", "The values leave out spin–orbit coupling."], "caution": "The crystal's structure or ground state is in some doubt; see the notes after the results.", "values": {"surface_energy_J_per_m2": 1.49, "work_function_eV": 4.33, "tensile_surface_stress_averaged_over_directions_N_per_m": 2.2, "outer_atoms_move_out_from_slab_middle_A": {"Hf": -0.07, "Al": {"least": -0.1, "greatest": 0.27}}}, "structure": {"cell": {"a": 3.974, "c": 17.07}, "sites": [["Hf", "4e", 0, 0, 0.1194], ["Al", "4c", 0, 0.5, 0], ["Al", "4d", 0, 0.5, 0.25], ["Al", "4e", 0, 0, 0.3749]], "relaxed_in": "r²SCAN", "starting_structure": "a calculated one from the Materials Project", "slab": {"atoms": 40, "thickness_A": 11.7, "surface_cell": {"a": 5.62, "b": 10.6, "gamma": 74.6}}}, "ground_state": {"method": "r²SCAN", "program": "our DFT code", "energy_above_hull_meV_per_atom": 0, "magnetic_order": "none"}, "notes_on_the_results": {"notes": ["The remaining notes are on the crystal's structure and ground state.", "Only estimates put some other structures of this formula higher, so one may still be lower. They rest partly on a stored DFT result in ABINIT's r²SCAN, shifted by a fit to the scale of our DFT code's r²SCAN, and partly on a structure that a learned potential relaxed, and DFT didn't."]}, "run_times": {"this_property": ["The learned potential PET-OMat, first guess at the structure, which DFT may not use (8 atoms): 11 s on 4 vCPUs (Intel Xeon).", "The learned potential PET-OMat, screening and relaxations of candidate slabs, 3 runs (at most 112 atoms): from 32 s (1 face) to 2.2 min (14 faces) on 16 vCPUs, summing to 3.5 min.", "Our DFT code, r²SCAN relaxation in a fixed cell, 5 runs (cell with vacuum): from 18 s (16 atoms, 100 k-points, 4 steps) to 2.7 min (48 atoms, 25 k-points, 7 steps) on 16 vCPUs (AMD EPYC), summing to 6.0 min.", "Our DFT code, r²SCAN single point, 7 runs: from 34 s (8 atoms, 1,680 k-points) to 2.0 min (48 atoms, 49 k-points, cell with vacuum) on 16 vCPUs (AMD EPYC), summing to 8.3 min.", "Our DFT code, r²SCAN single point, 3 runs: from 37 s (16 atoms, 196 k-points, cell with vacuum) to 2.5 min (8 atoms, 1,666 k-points) on 4 vCPUs (AMD EPYC), summing to 3.8 min.", "Together these used 5.0 vCPU-hours.", "These runs were for 5 cuts of its faces together."]}}